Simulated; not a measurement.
{"formula": "FeCrIrO6", "space_group": "P-31c", "property": "Bader charges", "method": {"name": "r²SCAN+U (U = 2.5 eV on Fe and 1 eV on Cr), with Bader's analysis of the density", "program": "our DFT code", "known_error": "In our tests on over 100 crystals, our DFT code's and VASP's mean charges of an element differed by 0.01 e in the median, and by about 0.3 e at most, in perchlorates, where our DFT code's match a calculation with all the electrons."}, "notes": ["A Bader charge is not an oxidation state: in a salt it's usually smaller, and in an alloy it also counts how the atoms share the space.", "Our own script averages the atoms' charges, and gives any maximum of the density on a bond between two like atoms of a non-metal or metalloid to those atoms.", "Electrons between the atoms, as in an electride, count as an atom's unless the density has a maximum there.", "The values leave out spin–orbit coupling.", "The remaining notes are on the crystal's structure and ground state.", "The magnetic orders were compared without spin–orbit coupling, which is strong on Ir, and can change which is lowest.", "r²SCAN+U can choose the wrong magnetic order, or give one to a crystal that really has none."], "caution": "The crystal's structure or ground state is in some doubt; see the notes after the results.", "structure": {"cell": {"a": 4.92, "c": 8.798}, "sites": [["Fe", "2b", 0, 0, 0], ["Cr", "2c", "1/3", "2/3", 0.25], ["Ir", "2d", "2/3", "1/3", 0.25], ["O", "12i", 0.0012, 0.3429, 0.6285]], "relaxed_in": "r²SCAN+U (U = 2.5 eV on Fe and 1 eV on Cr)", "starting_structure": "a calculated one from the Alexandria database"}, "values": {"mean_charges_e": {"Fe": 2.0, "Cr": 1.95, "Ir": 2.18, "O": -1.02}, "mean_basin_volumes_Å3": {"Fe": 7.7, "Cr": 7.1, "Ir": 10.6, "O": 11.1}}, "ground_state": {"method": "r²SCAN+U", "program": "our DFT code", "energy_above_hull_meV_per_atom": 90, "magnetic_order": "ferrimagnetic"}, "notes_on_the_results": {"notes": ["The remaining notes are on the crystal's structure and ground state.", "The Cr ions lie on a symmetry axis and, by a rough count from the net moment, may have their d level partly filled, and no run started from a Jahn–Teller distortion that alternates from ion to ion. So r²SCAN+U could have missed a gap that needs such a distortion, or an order of the orbitals or charges.", "The crystal comes out as a metal with its U, which suits insulators: a U favours moments, and an order of charges or orbitals that would open a gap can be missed.", "Spin–orbit coupling takes the ground state's density of states at the Fermi level from 0.11 to 0.16 per eV per atom."]}, "run_times": {"this_property": ["Our DFT code, r²SCAN+U single point with Bader charges (18 atoms, 768 k-points, spin-polarised): 50 s on 16 vCPUs (AMD EPYC)."]}}